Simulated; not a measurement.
{"formula": "Bi3Ni18AsS16", "space_group": "I4/mmm", "property": "band gap", "method": {"name": "HSE06, without phonons or spin–orbit coupling, but for the values that name the coupling", "program": "dft", "known_error": "In our tests HSE06 closed several narrow gaps, of up to 0.3 eV, and an optical one of 0.75 eV. A zero can also be false where the real crystal has a lower symmetry."}, "notes": ["The calculation keeps the crystal's symmetry, so it could miss a gap that needs orbitals or charges to order, or atoms to pair."], "structure": {"cell": {"a": 10.212, "c": 10.751}, "sites": [["Bi", "2a", 0, 0, 0], ["Bi", "4d", 0, 0.5, 0.25], ["Ni", "4c", 0, 0.5, 0], ["Ni", "16m", 0.1445, 0.1445, 0.3788], ["Ni", "16m", 0.1714, 0.1714, 0.1256], ["As", "2b", 0, 0, 0.5], ["S", "16l", 0.1632, 0.3479, 0], ["S", "16n", 0, 0.2269, 0.2412]], "relaxed_in": "r²SCAN", "starting_structure": "a measured one from the Crystallography Open Database"}, "values": {"band_gap_eV": 0.0, "band_gap_with_spin_orbit_eV": 0.0}, "ground_state": {"method": "r²SCAN", "program": "dft", "energy_above_hull_meV_per_atom": 17, "band_gap_eV": 0.0, "band_gap_with_spin_orbit_eV": 0.0, "magnetic_order": "none"}, "notes_on_the_results": {"notes": ["When HSE06 is made self-consistent with spin–orbit coupling, there is still no gap."]}, "run_times": {"this_property": ["HSE06 single point with band energies (38 atoms, 3×3×3 k-mesh, bands at 7 k-points): 68 s on 32 vCPUs (Intel Xeon).", "HSE06 single point (38 atoms, 3×3×3 k-mesh): 75 s on 16 vCPUs (Intel Xeon 6975P-C).", "r²SCAN+SOC single point with band energies (38 atoms, 75 k-points, with a search for the band edges over many further k-points): 6 s on one H100 GPU.", "HSE06+SOC single point with band energies (38 atoms, 3×3×3 k-mesh, bands at 4 k-points): 62 min on 16 vCPUs (Intel Xeon).", "Together these used 17 vCPU-hours and 6 s of an H100."]}}